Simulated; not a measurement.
{"formula": "VO(SO4)", "space_group": "P4/n", "property": "magnetic ordering temperature, exchange couplings and magnons", "method": {"name": "r²SCAN+U+rVV10 (U = 1 eV on V) fit to collinear orders' energies, with a classical Monte Carlo", "program": "The DFT code and UppASD 6.0.2", "known_error": "On oxides and fluorides with a U it was mostly too low, and came within a quarter of the measured ordering temperature for 7 of 9 in our first test but only 1 of 11 in a second, where it gave 0.1 to 2 times the measured one, and it was far too high for a ferromagnetic iodide."}, "notes": ["These values belong to the calculated collinear order, which may well not be the real one, and another order would have others.", "The couplings are from the energies of collinear orders, with the relaxed crystal held. 14 runs were made, in cells of up to 28 atoms. The k-meshes have 27 to 54 points.", "The Curie–Weiss temperature is much rougher than an ordering temperature, and can have the wrong sign where couplings compete.", "A coupling's neighbours are the number of such pairs that an atom of its first site has, on average.", "With the same couplings, quantum spins S would have mean-field and Curie–Weiss temperatures (S + 1)/S times as large as these classical ones.", "With a U the couplings and magnons may still be too strong. Classical spins order too low, which can hide that in the temperature.", "The remaining notes are on the crystal's structure and ground state.", "A real form can lie above another if it is made at high pressure or temperature. DFT can also misrank two forms, as r²SCAN puts rutile above anatase, and hcp Co above bcc.", "r²SCAN+U+rVV10 can choose the wrong magnetic order, or give one to a crystal that really has none.", "A U can give moments to a compound with one d electron that really has none, as it does the metal SrVO₃, and VO₂, whose ions really pair."], "caution": "The crystal's structure or ground state is in some doubt; see the notes after the results.", "values": {"curie_temperature_K": 6.2, "mean_field_temperature_K": 8.4, "curie_weiss_temperature_K": 8.4, "model_keeps_the_order": true, "magnon_bandwidth_meV": 6.0, "spin_wave_stiffness_meV_Å2": 14, "exchange_stiffness_pJ_per_m": 0.08, "mean_spins_with_what_they_induce_μB": {"V": 1.0}, "chief_couplings": [{"pair": "V–V", "distance_Å": 3.96, "neighbours": 2, "J_meV": 0.09}, {"pair": "V–V", "distance_Å": 4.52, "neighbours": 4, "J_meV": 0.33}, {"pair": "V–V", "distance_Å": 5.31, "neighbours": 4, "J_meV": 0.04}, {"pair": "V–V", "distance_Å": 6.23, "neighbours": 4, "J_meV": 0.12}]}, "measured": ["Measured: Curie temperature 4.2 K (α, approximate)."], "structure": {"origin_choice": 2, "cell": {"a": 6.233, "c": 3.955}, "sites": [["V", "2c", 0.25, 0.25, 0.1258], ["S", "2a", 0.25, 0.75, 0], ["O", "2c", 0.25, 0.25, 0.7216], ["O", "8g", 0.0626, 0.7042, 0.7832]], "relaxed_in": "r²SCAN+U+rVV10 (U = 1 eV on V)", "starting_structure": "a measured one from the Crystallography Open Database"}, "ground_state": {"method": "r²SCAN+U+rVV10", "program": "dft", "energy_above_hull_meV_per_atom": 11, "magnetic_order": "ferromagnetic", "kind_of_order_is_decided_in_this_method": false}, "notes_on_the_results": {"notes": ["They are fitted to E = −Σ J e·e over pairs of unit vectors, so a positive J favours parallel spins. There are 5 couplings, out to 7.4 Å, which take in those of longer bonds. Of the couplings, 1 is too small to tell from none, and taken as none. The fit has no separate term for one bond within that reach. The fit misses the energies by 0.00 meV per spin, where those energies span 1.5 meV per spin.", "All of one atom's couplings add up to: V +2.17 meV.", "In the model this order is stable against every small turn, so no spiral, canting or other order lies lower.", "The magnons are from linear spin-wave theory without anisotropy. Their stiffness is the geometric mean of three principal values that run from 5.0 to 24 meV Å².", "The remaining notes are on the crystal's structure and ground state.", "The crystal lies 11 meV per atom above another structure of this formula, a measured one (COD 1557985) in space group Pnma.", "The magnetic order is undecided, since the lowest states are too close to rank with confidence.", "The gap depends on the order: in r²SCAN+U+rVV10 and on the same k-points, another state, with opposed spins and no net moment, has a gap that is 0.32 eV wider."]}, "run_times": {"this_property": ["r²SCAN+U+rVV10 single point, 4 runs (spin-polarised): from 9 s (14 atoms, 54 k-points) to 30 s (28 atoms, 3×3×3 k-mesh) on 4 vCPUs (AMD EPYC), summing to 70 s.", "r²SCAN+U+rVV10 single point, 10 runs (28 atoms, spin-polarised): from 8 s (36 k-points) to 24 s (30 k-points) on 16 vCPUs (AMD EPYC), summing to 2.0 min.", "UppASD, classical Heisenberg Monte Carlo temperature scan with the model's ground state and spin waves (2 spins and 14 couplings per cell, supercells of some thousands of spins): 14 s on 16 vCPUs (Intel Xeon).", "Together these used 40 vCPU-minutes."]}}